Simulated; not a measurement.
{"formula": "Cu3Ag", "space_group": "P2_1/m", "property": "relaxed structure and formation energy", "method": {"name": "r²SCAN", "program": "dft", "known_error": "On alloys and other crystals with few anions or none in our tests, it missed measured formation enthalpies by 0.05 eV per atom and volumes by 1.5% on average. Its competing phases and elements may have used any of our builds. Put on one zero, their energies agreed within 0.13 meV per atom in nine of ten, but about one magnetic run in fifty ended in another state."}, "notes": ["A learned potential took the relaxation's first steps, and DFT finished it. No distortion of lower symmetry was looked for, except any that an order of spins or orbitals brings, so the crystal may be unstable against one.", "The hull is built from a list of measured and predicted phases of these elements, in the same method. Most of those were relaxed by a learned potential and then loosely by DFT, which in a few left the potential's cell as it was.", "In our tests the cohesive energies of 22 transition metals missed by 0.4 eV per atom on average, and a compound carries its elements' errors in proportion.", "The states at the Fermi level are averaged over about 0.1 eV.", "A label such as Cu1 counts that element's sites, in the structure's order.", "The formation energy is relative to fcc Cu and fcc Ag."], "values": {"formation_energy_eV_per_atom": 0.093, "energy_above_hull_meV_per_atom": 93, "cohesive_energy_eV_per_atom": 3.54, "band_gap_eV": 0.0, "states_at_fermi_level_per_eV_per_atom": 0.28, "unenhanced_sommerfeld_coefficient_mJ_per_K2_per_mol_of_atoms": 0.67, "density_g_per_cm3": 9.56, "volume_Å3_per_atom": 12.96, "magnetic_order": "none", "dimensions_of_bonding": 3, "is_polar": false, "nearest_neighbours_Å": {"Cu–Cu": 2.51, "Cu–Ag": 2.6}, "neighbours": {"Cu1": "9 Cu at 2.51 to 2.77 Å and 3 Ag (2 at 2.68 and 1 at 2.79 Å) [cuboctahedron]", "Cu2": "8 Cu at 2.51 to 2.68 Å and 4 Ag (1 at 2.60, 2 at 2.66 and 1 at 2.71 Å) [cuboctahedron]", "Cu3": "9 Cu at 2.55 to 2.77 Å and 3 Ag (1 at 2.61 and 2 at 2.62 Å) [cuboctahedron]", "Ag": "10 Cu at 2.60 to 2.79 Å and 2 Ag at 2.73 Å [cuboctahedron]"}, "lowest_mixture_of_other_formulas": [{"formula": "Cu", "share_of_atoms": 0.75}, {"formula": "Ag", "share_of_atoms": 0.25}], "energy_above_that_mixture_meV_per_atom": 93}, "structure": {"cell": {"a": 5.312, "b": 3.688, "c": 5.911, "beta": 116.43}, "sites": [["Cu", "2e", 0.0647, 0.25, 0.3915], ["Cu", "2e", 0.3103, 0.25, 0.8665], ["Cu", "2e", 0.5766, 0.25, 0.3727], ["Ag", "2e", 0.7992, 0.25, 0.8645]], "relaxed_in": "r²SCAN", "before_relaxation": {"source": "a calculated one from the Open Quantum Materials Database", "space_group": "P2_1/m", "cell": {"a": 5.367, "b": 3.738, "c": 5.934, "beta": 116.08}, "sites": [["Cu", "2e", 0.0632, 0.25, 0.3914], ["Cu", "2e", 0.3113, 0.25, 0.8662], ["Cu", "2e", 0.574, 0.25, 0.3725], ["Ag", "2e", 0.8007, 0.25, 0.8655]]}}, "notes_on_the_results": {"notes": ["Another structure of this formula, one from OQMD in space group P4/nmm, lies 36 meV per atom below the crystal. That structure has a formation energy of 0.058 eV per atom and 12.9 Å³ per atom, and is listed with 8 atoms in its primitive cell. On its own mesh of k-points, that structure's gap is zero in r²SCAN.", "No lower state came from starting with parallel spins."]}, "run_times": {"relaxation_and_ground_state": ["The learned potential PET-MAD, first guess at the structure, which DFT may not use (8 atoms): 12 s on 4 vCPUs (AMD EPYC).", "r²SCAN single point, 4 runs (8 atoms): from 11 s (100 k-points, spin-polarised) to 23 s (300 k-points, spin-polarised, light settings) on 4 vCPUs (AMD EPYC), summing to 62 s.", "r²SCAN single point (8 atoms, 880 k-points): 11 s on 16 vCPUs (AMD EPYC).", "r²SCAN relaxation, 2 runs (8 atoms): 11 s (396 k-points, 7 steps) and 25 s (880 k-points, 6 steps) on 16 vCPUs (AMD EPYC).", "r²SCAN single point with band energies (8 atoms, 432 k-points, bands at 572 k-points): 12 s on 16 vCPUs (AMD EPYC).", "Together these used 21 vCPU-minutes."]}}